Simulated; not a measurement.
{"formula": "Sr2DyNbO6", "space_group": "P2_1/c", "property": "electric field gradients and quadrupole couplings", "method": {"name": "r²SCAN", "program": "our DFT code", "known_error": "In our tests on 74 crystals, 83 quadrupole couplings of various elements lay typically 10% from the measured ones, and within 25% four times in five, though small ones can be far off."}, "notes": ["The gradients are for atoms at rest. Vzz is the tensor's principal value of largest size. A coupling is the size of eQVzz/h, for the isotope's tabulated quadrupole moment Q (Stone, IAEA, INDC(NDS)-0833, 2021). A site's number counts its element's sites in the structure's order.", "Any hyperfine field from the 4f moments of Dy is left out.", "The remaining notes are on the crystal's structure and ground state.", "Dy is calculated as trivalent, with its 4f electrons held in the core, so their moment and levels are left out. Its PAW file is pslibrary's, regenerated with an added f projector that was set by agreement with VASP.", "The gap in r²SCAN is usually too narrow, but the 4f levels that are left out, above all Pr's and Tb's, can really lie inside a wide gap, and make the real one narrower still."], "caution": "Some of these results are doubtful; see the notes after them.", "structure": {"cell": {"a": 5.806, "b": 5.887, "c": 10.067, "beta": 125.01}, "sites": [["Sr", "4e", 0.2583, 0.0375, 0.7496], ["Dy", "2a", 0, 0, 0], ["Nb", "2d", 0.5, 0, 0.5], ["O", "4e", 0.1837, 0.0243, 0.2654], ["O", "4e", 0.2676, 0.6968, 0.0416], ["O", "4e", 0.351, 0.2253, 0.0453]], "relaxed_in": "r²SCAN", "starting_structure": "a calculated one from the Open Quantum Materials Database"}, "values": {"sites": {"Sr": {"Vzz_1e21_V_per_m2": -4.68, "asymmetry": 0.25, "isotope": "87Sr", "quadrupole_coupling_size_MHz": 34.6, "highest_NQR_line_MHz": 5.73}, "Dy": {"Vzz_1e21_V_per_m2": null}, "Nb": {"Vzz_1e21_V_per_m2": 1.37, "asymmetry": 0.73, "Vzz_axis": "at 66° to its shortest bond (to O)", "isotope": "93Nb", "quadrupole_coupling_size_MHz": 10.6, "highest_NQR_line_MHz": 1.69}, "O1": {"Vzz_1e21_V_per_m2": -0.75, "asymmetry": 0.85, "isotope": "17O", "quadrupole_coupling_size_MHz": 0.463, "highest_NQR_line_MHz": 0.126}, "O2": {"Vzz_1e21_V_per_m2": 1.18, "asymmetry": 0.64, "isotope": "17O", "quadrupole_coupling_size_MHz": 0.733, "highest_NQR_line_MHz": 0.206}, "O3": {"Vzz_1e21_V_per_m2": 1.13, "asymmetry": 0.66, "isotope": "17O", "quadrupole_coupling_size_MHz": 0.702, "highest_NQR_line_MHz": 0.196}}}, "ground_state": {"method": "r²SCAN", "program": "our DFT code", "energy_above_hull_meV_per_atom": 0, "magnetic_order_without_4f_moments": "none"}, "notes_on_the_results": {"notes": ["In 10²¹ V/m², Vzz comes out as +3.11 (asymmetry 0.17) at Dy. That isn't given as a value, since the 4f electrons are frozen as a round shell, which leaves out their own gradient.", "By Löwdin's projections, Nb's d orbitals hold 3.03 electrons, and dxy + dx²−y² − (dxz + dyz)/2 − dz² is +0.01, with z along the axis of Vzz. These counts move charge from anions to cations, so they compare only between sites with like neighbours, and to about 0.03 electron. A positive imbalance makes Vzz more positive, but uneven p orbitals, which aren't counted, often outweigh it.", "Where the asymmetry is near 1, Vzz's sign and axis say little."]}, "run_times": {"this_property": ["Our DFT code, r²SCAN single point with electric field gradients (20 atoms, 150 k-points): 10 s on 16 vCPUs (AMD EPYC).", "Our DFT code, r²SCAN single point (20 atoms, 150 k-points): 15 s on 16 vCPUs (AMD EPYC).", "Together these used 6.7 vCPU-minutes."]}}